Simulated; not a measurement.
{"film": "amorphous In–Ga oxide (In:Ga = 1:5)", "defect": "one added H", "method": "Plane-wave PAW DFT in VASP 6.6.1, with the potentials In_d, Ga_d_GW, Zn, O and H, at 450 eV, in a periodic amorphous cell of about 72 metal atoms, made self-consistent at the one k-point (¼, ¼, ¼). Each run begins with a rough one in PBEsol, which in a charged cell gives a BRMIX warning, as it starts from neutral atoms. Every run is a single point at a structure that r²SCAN relaxed in our DFT code, in a cell that a learned potential had quenched. A defect's structure is a minimum from a search about one site. It needn't be the lowest there, nor its charge the stable one. The cell has one defect for about 100 O, and a uniform background cancels any charge. Its O are matched to the perfect film's by the least movement, which also names any vacant site, and a distance from the defect is from the nearest of that site and its H. r²SCAN and LAK are meta-GGAs, and HSE06 is a screened hybrid. A quadrupole coupling, as NMR sees it, is C_Q = eQV_zz/h, where V_zz is the largest principal value in size of the electric field gradient at the nucleus, with the atoms at rest and no spin. η is that tensor's asymmetry, from 0 to 1, and near 1 the sign of C_Q means little. Q is 2.85783 for ²H, −25.58 for ¹⁷O, 772 for ¹¹⁵In, 107 for ⁷¹Ga and 122 for ⁶⁷Zn, in mb (Pyykkö, Mol. Phys. 116, 1328, 2018), the last good to 8%. The cores are frozen, so their polarisation is left out. The atoms described are any H, any hydroxyl's O, the nearest metal to any H on metal and, where electrons are trapped, the nearby metal or pair of metals whose spheres gain most s electrons in r²SCAN. Beside an H, those must also match the metals that hold the electrons in our DFT code. If that leaves no O or no metal, the most changed one is added, which is that within 4 Å whose 1s level the defect moves most, up or down. In, Ga and Zn count as bonded to O within 2.65, 2.35 and 2.5 Å, and to H within 2.45, 2.2 and 2.25, and H to O within 1.3.", "film's_making": "The film is modelled by 8 cubic, periodic and stoichiometric cells of 180 atoms, with no surface and no hydrogen of their own. A learned potential cooled each from a melt, at 10 K/ps from 1,900 to 700 K, at no pressure. r²SCAN relaxed the cells to zero pressure, though a cube keeps a shear stress of about 1 GPa, and aged them: it put a vacancy (neutral, and +2) or a proton at each O, or a hydride beside each metal atom, relaxed, undid that and relaxed again, and kept any form that was over 0.04 eV lower with no O–O or metal–metal bond. A wider search can still find lower ones. A sputtered or ALD film isn't made so, and its structure may differ.", "known_errors": "Against PySCF's r²SCAN with all electrons in 11 small molecules, the gradients at In, Ga and Zn were on average 10 to 12% too small with the usual potentials, and 2 to 4% with semicore ones, which free the next s and p shells. With either they were about 4% too small at O, and 3% too large at H. In four cells of amorphous InGaZnO₄, semicore potentials raised In's by 10%, Ga's by 9% and Zn's by 4%. No value here is corrected for that. In five defects' cells with the usual potentials, a cutoff of 600 eV or four k-points moved an element's in r²SCAN by under 1% on average. No larger cell was tried, and no second code has repeated a film.", "lab_check": "Against seven measured couplings of Zn, Ga and O in crystalline oxides and hydroxides, r²SCAN's median miss was 20%, which misses our bar of 15%, LAK's 20% and HSE06's 18%. r²SCAN's were 20 to 26% too small at three Ga, 43% at the one Zn, and up to 17% too large at three O. With semicore potentials, which we tried afterwards, its median miss was 18%. We found none at In or H, or in a film.", "series": "Quadrupole couplings: added H atoms in amorphous In–Ga oxide (In:Ga = 1:5)", "cell": {"name": "cell 4, site 106", "atoms_with_no_defect": "In12 Ga60 O108", "side_Å": 13.06, "film's_density_g/cm³": 5.5}, "charge": "−1", "hydrogen_is": "H on metal", "atoms_within_4_Å_of_the_defect_or_described_below,_by_their_numbers_in_this_cell,_xyz_in_Å": "H 180: 0.00 0.00 0.00; Ga 34: 1.51 0.77 0.21; Ga 19: 0.14 -1.28 1.21; O 123: 0.25 2.02 1.07; O 86: 0.12 -2.42 -0.25; O 82: 1.68 -0.39 1.74; O 106: 2.11 -0.46 -1.20; O 145: -1.80 -1.31 1.30; O 169: -2.30 1.18 -0.35; Ga 63: -1.00 2.51 -0.16; O 121: 0.08 2.66 -1.63; Ga 26: -3.02 0.08 0.96; Ga 62: 1.79 -2.41 -1.22; In 8: -1.88 -2.56 -0.87; O 88: -2.20 -1.14 -2.37; O 158: 2.90 1.90 -0.21; Ga 45: -2.81 0.56 -2.01; O 116: 0.13 0.25 -3.55; O 159: -0.05 -2.15 2.90; Ga 22: 1.92 -0.24 -3.23; Ga 17: 0.27 2.77 2.76", "about_this_form": ["This form came from a search for H on metal, which usually isn't the lowest at this charge: in r²SCAN a hydroxyl beside a metal–metal bond is often lower."], "nuclei": [{"nucleus": "²H of atom 180", "is": "an H on metal", "neighbours_(and_how_many_O_each_metal_has)": "Ga at 1.71 Å (4 O), Ga at 1.76 Å (4 O); nearest O at 2.31 and 2.44 Å", "C_Q_MHz": {"r²SCAN": -0.042, "LAK": -0.044, "HSE06": -0.044}, "η": {"r²SCAN": 0.81, "LAK": 0.82, "HSE06": 0.8}}, {"nucleus": "¹⁷O of atom 82", "is": "the most changed O within 4 Å", "neighbours_(and_how_many_O_each_metal_has)": "Ga at 1.83 Å (4 O), Ga at 1.86 Å (4 O), Ga at 1.93 Å (4 O)", "from_the_defect_Å": 2.45, "in_the_perfect_film": "Ga at 1.83 Å (4 O), Ga at 1.87 Å (4 O), Ga at 1.89 Å (4 O)", "moved_from_there_Å": 0.06, "in_the_perfect_film_in_r²SCAN": {"C_Q_MHz": 6.48, "η": 0.4}, "C_Q_MHz": {"r²SCAN": 5.54, "LAK": 5.16, "HSE06": 5.74}, "η": {"r²SCAN": 0.68, "LAK": 0.69, "HSE06": 0.68}}, {"nucleus": "⁷¹Ga of atom 34", "is": "the nearest metal to an H on metal", "neighbours": "O at 1.84, 1.93, 1.96 and 1.98 Å; H at 1.71 Å; nearest metal Ga at 2.66 Å", "from_the_defect_Å": 1.71, "in_the_perfect_film": "O at 1.79, 1.86, 1.89 and 1.91 Å; nearest metal Ga at 2.93 Å", "moved_from_there_Å": 0.3, "in_the_perfect_film_in_r²SCAN": {"C_Q_MHz": 28.1, "η": 0.63}, "C_Q_MHz": {"r²SCAN": -25.1, "LAK": -25.3, "HSE06": -26.0}, "η": {"r²SCAN": 0.89, "LAK": 0.89, "HSE06": 0.88}}], "other_atoms_within_4_Å": {"columns": "the atom (and its neighbours), its distance from the defect in Å, C_Q in MHz in the perfect film in r²SCAN, the same here in r²SCAN, LAK and HSE06, and η here in r²SCAN", "rows": ["Ga 19 (4 O and 1 H, was 4 O) 1.76 27.5 19.0 19.1 19.7 0.62", "O 123 (Ga3) 2.30 5.31 5.65 5.35 5.80 0.15", "O 86 (InGa2) 2.44 5.78 5.61 5.28 5.81 0.32", "O 106 (Ga4) 2.47 -3.13 2.15 2.09 2.17 0.85", "O 145 (InGa3, was Ga3) 2.57 4.98 1.91 1.72 2.06 0.76", "O 169 (Ga3) 2.61 5.57 5.92 5.53 6.11 0.10", "Ga 63 (4 O) 2.71 18.8 11.9 11.9 12.2 0.93", "O 121 (Ga3) 3.12 4.25 4.10 3.85 4.26 0.59", "Ga 26 (4 O) 3.17 -20.1 -22.5 -22.5 -23.7 0.16", "Ga 62 (5 O) 3.24 19.7 18.2 18.3 18.8 0.20", "In 8 (5 O) 3.29 208 -174 -171 -183 0.67", "O 88 (InGa2) 3.43 4.51 5.04 4.64 5.31 0.31", "O 158 (InGa2, was InGa) 3.47 5.54 5.61 5.24 5.87 0.38", "Ga 45 (4 O) 3.50 14.2 18.1 18.2 18.4 0.72", "O 116 (Ga3) 3.56 5.49 5.69 5.32 5.91 0.81", "O 159 (Ga3) 3.61 5.06 5.13 4.78 5.31 0.24", "Ga 22 (5 O) 3.76 -11.5 10.5 10.6 10.7 0.31", "Ga 17 (4 O) 3.92 -18.4 -19.1 -19.0 -19.9 0.46"]}, "run_times": ["r²SCAN ground state, with core levels and field gradients, in VASP, 2 runs (180 to 181 atoms): 686 to 709 s each on 16 vCPUs (AMD EPYC, Intel Xeon).", "LAK ground state, with core levels and field gradients, in VASP (181 atoms): 778 s on 16 vCPUs (Intel Xeon).", "HSE06 ground state, with core levels and field gradients, in VASP (181 atoms): 2,848 s on 16 vCPUs (AMD EPYC)."]}